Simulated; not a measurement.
{"formula": "TeO1.5S0.5", "space_group": "P4_12_12", "property": "random alloy", "of": {"alloy": "Te(O1-xSx)2", "x": 0.25}, "method": {"name": "r²SCAN on a special quasirandom cell of 120 atoms, at 0 K and without the entropy of mixing; the gap is HSE06's without spin–orbit coupling, self-consistent on one k-point, plus what a dense mesh adds in the end members, and with degenerate band edges averaged", "program": "The DFT code, and icet 4.0 for the arrangement", "known_error": "In our tests on 150 semiconductors to which it gave 1 to 4 eV, HSE06 missed the measured gap by 0.3 eV on average, and was up to about 1 eV too narrow in ionic ones."}, "notes": ["Coordinates of k are in the reciprocal axes of the conventional cell."], "caution": "Some of these results are doubtful; see the notes after them.", "structure": {"cell": {"a": 5.076, "c": 9.228}, "sites": [["Te", "4a", 0.0899, 0.0899, 0], [{"O": 0.75, "S": 0.25}, "8b", 0.139, 0.3744, 0.1201]], "relaxed_in": "r²SCAN", "starting_structure": "one between the relaxed TeO2 and TeS2, both begun in the structure of TeO2, which is a measured one from the Crystallography Open Database"}, "values": {"band_gap_eV": 2.66, "band_gap_with_spin_orbit_eV": null, "gap_type": null, "bowing_at_this_x_eV": null, "end_members_gaps_in_this_structure_eV": {"TeO2": 4.16, "TeS2": 1.73}, "mixing_energy_meV_per_atom": 66.7, "interaction_parameter_eV_per_shared_site": 0.533, "formation_energy_eV_per_atom": -0.686, "density_g_per_cm3": 4.69, "volume_Å3_per_atom": 19.78, "volume_above_vegards_law_percent": 11.5, "mean_lengths_of_the_given_structures_bonds_Å": {"Te–O": 1.89, "Te–S": 2.35}}, "ground_state": {"method": "r²SCAN", "program": "dft", "energy_above_hull_meV_per_atom": 181}, "notes_on_the_results": {"notes": ["The cell didn't keep the structure that is given, since its atoms moved up to 1.8 Å from their sites, so its values are those of a distorted form.", "The valence top has only 11% of its weight near k = (0.49, 0.11, 0) and the conduction bottom has only 10% of its weight near k = (0, 0, 0.34), unlike an end member's, so the gap counts as neither direct nor indirect. It may be narrower in a larger cell.", "The gap with spin–orbit coupling has no value, since the valence top's levels lie 0.07 eV apart in this cell, and the coupling moves them differently. Taken as it stands, the coupling's change of −0.12 eV would give 2.54 eV.", "The bowing has no value, since a band edge is unlike the end members'. Taken as they stand, the gaps would give 9.07 eV.", "That figure is of the gap from near k = (0.49, 0.11, 0) to near k = (0, 0, 0.34), which is 4.90 eV in TeO2 and 2.72 in TeS2.", "By a learned potential, TeS2 would distort in this structure and gain 35 meV per atom. Its energy and volume leave that out, while the alloy's cell was free to distort, so the mixing energy may be too low, and the departure from Vegard's law may be the distortion's.", "Among measured and predicted phases the hull is of Te2SO7 (Pmn2_1), Te and S, and lies 114 meV per atom below the end members in this structure, from which the mixing energy is taken.", "The distances are means over each shared site's nearest atom in the structure that is given, and leave out any bond that the cell has formed since.", "The structure is the supercell's average, in TeO2's symmetry, and the atoms lie up to 1.76 Å from its sites. A learned potential took the relaxation's first steps, and DFT finished it.", "The formation energy is relative to trigonal Te, O₂ molecules and orthorhombic S₈."]}, "run_times": {"this_property": ["r²SCAN single point, 3 runs (12 atoms): from 3 s (36 k-points) to 8 s (216 k-points) on 4 vCPUs (AMD EPYC), summing to 18 s.", "r²SCAN relaxation (12 atoms, 75 k-points, 7 steps): 8 s on 4 vCPUs (AMD EPYC).", "r²SCAN single point with band energies, 3 runs (12 atoms, 75 k-points): from 6 s (bands at 13 k-points) to 10 s (bands at 60 k-points) on 4 vCPUs (AMD EPYC), summing to 25 s.", "r²SCAN+SOC single point with band energies (12 atoms, 36 k-points, bands at 14 k-points): 6 s on 16 vCPUs (AMD EPYC).", "The learned potential PET-MAD, first guess at the structure, which DFT may not use (12 atoms): 31 s on 4 vCPUs (AMD EPYC).", "r²SCAN single point, 5 runs (12 atoms): from 10 s (36 k-points, spin-polarised) to 53 s (80 k-points) on 4 vCPUs, summing to 1.9 min.", "r²SCAN relaxation, 3 runs (12 atoms, 36 k-points): from 11 s (2 steps) to 35 s (8 steps) on 4 vCPUs (Intel Xeon), summing to 69 s.", "r²SCAN relaxation (120 atoms, 2×2×2 k-mesh, 17 steps): 11 min on 16 vCPUs (Intel Xeon).", "r²SCAN single point with band energies, 5 runs (12 atoms): from 8 s (10 k-points, bands at 5 k-points) to 28 s (36 k-points, bands at 33 k-points) on 4 vCPUs (Intel Xeon), summing to 1.7 min.", "r²SCAN single point with band energies (120 atoms, 1 k-point, bands at 13 k-points): 3.2 min on 16 vCPUs (Intel Xeon).", "The learned potential PET-MAD, relaxations of the shaken end members, with the choice of their supercell (120 atoms): 7.2 min on 4 vCPUs (AMD EPYC).", "HSE06 single point with band energies, 4 runs (12 atoms, bands at 5 k-points): from 16 s (10 k-points) to 56 s (75 k-points) on 16 vCPUs, summing to 2.1 min.", "icet and the learned potential PET-MAD, search for a special quasirandom structure, and its relaxation to start DFT from (120 atoms): 9.2 min on 4 vCPUs (AMD EPYC).", "r²SCAN relaxation, unconverged (120 atoms, 2×2×2 k-mesh, 15 steps): 6.9 min on 16 vCPUs (Intel Xeon).", "r²SCAN+SOC single point with band energies, 2 runs (12 atoms, 10 k-points, bands at 5 k-points): 21 to 38 s each on 4 vCPUs (Intel Xeon).", "HSE06 single point with unfolded bands (120 atoms, 1 k-point, bands at 5 k-points): 30 min on 32 vCPUs (AMD EPYC).", "Together these used 24 vCPU-hours.", "Of these, the runs added for a random alloy's supercell (methods run: r²SCAN, a learned potential, HSE06, r²SCAN+SOC) used 24 vCPU-hours.", "A calculation may also rest on runs that weren't added for it.", "Its runs, timed or not, include those on its pure end members."]}}